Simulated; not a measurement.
{"formula": "CoWO3F2", "space_group": "Cmcm", "property": "band gap", "method": {"name": "HSE06, without phonons or spin–orbit coupling, but for the values that name the coupling", "program": "dft", "known_error": "In our tests on 44 magnetic insulators of 3d metals, HSE06 missed the measured gap, mostly an edge of absorption, by 0.7 eV on average, and was usually too wide."}, "notes": ["Whether the gap is direct is judged in the zone of the magnetic cell, which is twice as large as the crystal's primitive cell and folds its bands.", "Excitations within a partly filled d shell can absorb light far below this gap.", "That is with the moments along c, and is only an estimate, since a magnet's band edges may be other states in the two methods.", "The remaining notes are on the crystal's structure and ground state.", "r²SCAN+U can choose the wrong magnetic order, or give one to a crystal that really has none."], "values": {"band_gap_eV": 3.96, "gap_type": "direct", "least_direct_gap_eV": 3.96, "band_gap_with_spin_orbit_eV": 3.93, "sizes_of_the_largest_moments_within_atomic_spheres_μB": {"Co": 2.6}}, "structure": {"cell": {"a": 3.625, "b": 10.15, "c": 9.647}, "sites": [["Co", "4a", 0, 0, 0], ["W", "4c", 0, 0.2707, 0.25], ["O", "4c", 0, 0.8199, 0.25], ["O", "8f", 0, 0.1605, 0.1105], ["F", "8f", 0, 0.4319, 0.1072]], "relaxed_in": "r²SCAN+U (U = 2.3 eV on Co and 3 eV on W)", "starting_structure": "a calculated one from the Open Quantum Materials Database"}, "ground_state": {"method": "r²SCAN+U", "program": "dft", "energy_above_hull_meV_per_atom": 17, "band_gap_eV": 3.26, "band_gap_with_spin_orbit_eV": 3.23, "magnetic_order": "antiferromagnetic"}, "notes_on_the_results": {"notes": ["The gap with spin–orbit coupling is HSE06's, less the 0.03 eV that the coupling takes from the gap in r²SCAN+U on this structure.", "The remaining notes are on the crystal's structure and ground state.", "The crystal's relaxation began in space group P2_1/m with 14 atoms in the primitive cell, and ended within 0.03 Å of the higher symmetry of space group Cmcm."]}, "run_times": {"this_property": ["HSE06 single point with band energies (28 atoms, 18 k-points, bands at 8 k-points, spin-polarised): 1.7 min on 16 vCPUs (AMD EPYC)."]}}